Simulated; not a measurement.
{"formula": "La8Ir4Au", "space_group": "R-3m", "property": "Bader charges", "method": {"name": "r²SCAN, with Bader's analysis of the density", "program": "our DFT code", "known_error": "In our tests on over 100 crystals, our DFT code's and VASP's mean charges of an element differed by 0.01 e in the median, and by about 0.3 e at most, in perchlorates, where our DFT code's match a calculation with all the electrons."}, "notes": ["Sites are numbered by element in the order of the structure's list, and are given only where an element's atoms differ by 0.05 e or more.", "A Bader charge is not an oxidation state: in a salt it's usually smaller, and in an alloy it also counts how the atoms share the space.", "Our own script averages the atoms' charges, and gives any maximum of the density on a bond between two like atoms of a non-metal or metalloid to those atoms.", "Electrons between the atoms, as in an electride, count as an atom's unless the density has a maximum there.", "The values leave out spin–orbit coupling."], "structure": {"cell": {"a": 8.502, "c": 20.875}, "sites": [["La", "6c", 0, 0, 0.2616], ["La", "18h", 0.1655, 0.8345, 0.5943], ["Ir", "3a", 0, 0, 0], ["Ir", "9e", 0.5, 0, 0], ["Au", "3b", 0, 0, 0.5]], "relaxed_in": "r²SCAN", "starting_structure": "a calculated one from the Alexandria database"}, "values": {"mean_charges_e": {"La": 1.19, "Ir": -2.02, "Au": -1.42}, "charges_of_unlike_sites_e": {"La1": 1.05, "La2": 1.23, "Ir1": -2.08, "Ir2": -2.0}, "mean_basin_volumes_Å3": {"La": 32.0, "Ir": 35.3, "Au": 38.4}}, "ground_state": {"method": "r²SCAN", "program": "our DFT code", "energy_above_hull_meV_per_atom": 24, "magnetic_order": "none"}, "run_times": {"this_property": ["Our DFT code, r²SCAN single point with Bader charges (13 atoms, 6×6×6 k-mesh): 38 s on 4 vCPUs (AMD EPYC)."]}}